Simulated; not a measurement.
{"formula": "Na2TcCl2F4", "space_group": "C2/m", "property": "relaxed structure and formation energy", "method": {"name": "r²SCAN", "program": "dft", "known_error": "On oxides and halides in our tests, it missed measured formation enthalpies by 0.07 eV per atom and volumes by 1% on average. Its competing phases and elements may have used any of our builds. Put on one zero, their energies agreed within 0.13 meV per atom in nine of ten, but about one magnetic run in fifty ended in another state."}, "notes": ["The hull is built from a list of measured and predicted phases of these elements, in the same method. Most of those were relaxed by a learned potential and then loosely by DFT, which in a few left the potential's cell as it was.", "In our tests the cohesive energies of 22 transition metals missed by 0.4 eV per atom on average, and a compound carries its elements' errors in proportion.", "The density takes Tc's mass number as 98.", "The formation energy is relative to bcc Na, hcp Tc, Cl₂ molecules and F₂ molecules.", "Our list of phases has no other structure of this formula, so none was compared.", "Technetium has no stable isotope, so this crystal is radioactive.", "r²SCAN can choose the wrong magnetic order, or give one to a crystal that really has none."], "caution": "Some of these results are doubtful; see the notes after them.", "values": {"formation_energy_eV_per_atom": -2.326, "energy_above_hull_meV_per_atom": 47, "cohesive_energy_eV_per_atom": 3.94, "band_gap_eV": 2.08, "gap_is_direct": false, "least_direct_gap_eV": 2.69, "density_g_per_cm3": 3.04, "volume_Å3_per_atom": 17.63, "magnetic_order": "ferromagnetic", "kind_of_order_is_decided_in_this_method": false, "net_moment_μB_per_formula_unit": 3.0, "dimensions_of_bonding": 3, "is_polar": false, "nearest_neighbours_Å": {"Tc–F": 1.95, "Na–F": 2.3, "Tc–Cl": 2.36}, "neighbours": {"Na": "4 F (2 at 2.30 and 2 at 2.38 Å) and 3 Cl (1 at 2.81, 1 at 3.11 and 1 at 3.12 Å) [distorted NaF₄Cl₃ pentagonal bipyramid]", "Tc": "4 F at 1.95 Å and 2 Cl at 2.36 Å [TcF₄Cl₂ octahedron, angles 86 to 94°]", "Cl": "1 Tc at 2.36 Å and 3 Na (1 at 2.81, 1 at 3.11 and 1 at 3.12 Å)", "F": "1 Tc at 1.95 Å and 2 Na at 2.30 and 2.38 Å"}, "shortest_distances_of_other_pairs_Å": {"Na–Tc": 3.24, "Na–Na": 3.71}, "lowest_mixture_of_other_formulas": [{"formula": "Na2TcF6", "space_group": "P4_2/mnm", "share_of_atoms": 0.667, "formation_energy_eV_per_atom": -2.798, "structure_is_from": "OQMD"}, {"formula": "Na2TcCl6", "space_group": "P2_1/c", "share_of_atoms": 0.333, "formation_energy_eV_per_atom": -1.525, "structure_is_from": "Alexandria"}], "energy_above_that_mixture_meV_per_atom": 47}, "structure": {"cell": {"a": 10.491, "b": 6.989, "c": 5.884, "beta": 132.63}, "sites": [["Na", "4i", 0.3175, 0, 1.0223], ["Tc", "2a", 0, 0, 0], ["Cl", "4i", 0.2784, 0, 0.5005], ["F", "8j", 0.0872, 0.1891, 0.891]], "relaxed_in": "r²SCAN", "before_relaxation": {"source": "a calculated one from the Alexandria database", "space_group": "C2/m", "cell": {"a": 10.671, "b": 6.441, "c": 6.286, "beta": 125.37}, "sites": [["Na", "4i", 0.2661, 0, 0.8772], ["Tc", "2a", 0, 0, 0], ["Cl", "4i", 0.2431, 0, 0.4016], ["F", "8j", 0.0818, 0.2134, 0.8831]]}}, "notes_on_the_results": {"notes": ["DFT reaches this structure both by itself and after a learned potential has taken the relaxation's first steps. No distortion of lower symmetry was looked for, except any that an order of spins or orbitals brings, so the crystal may be unstable against one.", "Another state ties with parallel spins, which are shown by convention.", "The lowest orders that were compared lie within 1 meV per magnetic atom of each other, so in this method the crystal would order only below about 10 K, if at all, unless other pairs of spins couple more strongly.", "The crystal's relaxation moved far from the starting structure.", "Through its 3 Cl and 4 F, Na shares a face with 1 Tc, edges with 4 Na, and corners with 2 Na and 4 Tc. Through its 2 Cl and 4 F, Tc shares faces with 2 Na, and corners with 8 Na.", "The magnetic order is undecided, since the lowest states are too close to rank with confidence.", "The gap depends on the order: in r²SCAN and on the same k-points, another state, with opposed spins and no net moment, has a gap that is 0.30 eV wider.", "The band gap runs from the top of the valence bands at the zone-boundary point k = (1, 0, 0) in the majority spin to the bottom of the conduction bands at the zone-boundary point k = (1, 0, 0) in the other. The least direct gap within one spin lies at the zone-boundary point k = (0, 0, 0.5). Here k is in the reciprocal axes of the conventional cell.", "Without a U, the gap in r²SCAN of a compound with moments on an open d shell can be several times too narrow."]}, "run_times": {"relaxation_and_ground_state": ["The learned potential PET-MAD, first guess at the structure, which DFT may not use (9 atoms): 12 s on 4 vCPUs (AMD EPYC).", "r²SCAN single point, 15 runs: from 7 s (9 atoms, 48 k-points, light settings) to 16 s (18 atoms, 24 k-points, spin-polarised, light settings) on 4 vCPUs (Intel Xeon), summing to 3.1 min.", "r²SCAN single point, 6 runs (spin-polarised): from 6 s (9 atoms, 256 k-points) to 17 s (9 atoms, 252 k-points) on 16 vCPUs, summing to 66 s.", "r²SCAN relaxation, 6 runs (spin-polarised): from 6 s (9 atoms, 60 k-points, 2 steps) to 39 s (18 atoms, 30 k-points, 14 steps) on 16 vCPUs (Intel Xeon), summing to 1.9 min.", "r²SCAN single point with band energies, 3 runs (9 atoms, 256 k-points, spin-polarised): from 12 s (bands at 32 k-points) to 16 s (bands at 115 k-points) on 16 vCPUs (Intel Xeon), summing to 42 s.", "Together these used 72 vCPU-minutes."]}}